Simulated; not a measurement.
{"formula": "Hf7ZrO16", "space_group": "P1", "property": "point defect", "of": {"defect": "interstitial Hf"}, "method": {"name": "r²SCAN supercell at one k-point, searched from several starting structures in PBEsol, corrected for its size, and set against HSE06's band edges", "program": "VASP 6.6.1, with our DFT code for the band edges and the permittivity, and pydefect 0.10.1 for the correction", "known_error": "This sort of defect wasn't checked systematically, but donors' levels deeper than 0.1 eV were 0.4 eV from measured ones on average, and anion vacancies' 0.6 eV; formation energies were 0.5 eV off for Schottky and Frenkel pairs, nearly all in halides, and a like calculation of neutral oxygen vacancies was 0.8 eV off."}, "notes": ["Charges from +4 to 0 were calculated, in a supercell of 96 atoms whose images lie 10.1 Å apart. There, at one mean-value k-point, away from Γ, VASP relaxed eleven defect structures with PBEsol, and then, with r²SCAN, the best at each charge that the defect held. A relaxation stops, often at its first step in the second functional, once it is predicted to gain under 4 meV more in the first or 8 meV in the second, and that gain is counted. One that runs out of steps may have up to 50 meV left. The size correction (after Kumagai and Oba) uses a static permittivity of 20 to 24 by axis.", "The remaining notes are on the crystal's structure and ground state.", "The gap in r²SCAN is typically 20 to 30% too narrow, by our tests."], "caution": "Some of these results are doubtful; see the notes after them.", "structure": {"cell": {"a": 7.137, "b": 7.146, "c": 7.276, "alpha": 119.25, "beta": 119.16, "gamma": 90.33}, "sites": [["Hf", "1a", 0, 0, 0], ["Hf", "1a", 0.0167, 0.0165, 0.4999], ["Hf", "1a", 0.0326, 0.5323, 0.5653], ["Hf", "1a", 0.0493, 0.5493, 0.065], ["Hf", "1a", 0.4997, 0.4991, 0.0001], ["Hf", "1a", 0.5324, 0.0313, 0.5646], ["Hf", "1a", 0.5497, 0.0486, 0.0646], ["Zr", "1a", 0.5174, 0.5161, 0.5013], ["O", "1a", 0.0004, 0.8604, 0.6645], ["O", "1a", 0.1216, 0.3709, 0.7642], ["O", "1a", 0.1782, 0.928, 0.3012], ["O", "1a", 0.1861, 0.5481, 0.398], ["O", "1a", 0.3207, 0.1787, 0.1639], ["O", "1a", 0.3693, 0.7268, 0.8975], ["O", "1a", 0.389, 0.1384, 0.8005], ["O", "1a", 0.4096, 0.6602, 0.2634], ["O", "1a", 0.5011, 0.359, 0.6654], ["O", "1a", 0.6224, 0.8726, 0.7653], ["O", "1a", 0.6784, 0.4272, 0.2992], ["O", "1a", 0.6877, 0.0481, 0.3991], ["O", "1a", 0.8202, 0.6811, 0.1643], ["O", "1a", 0.8688, 0.2279, 0.8988], ["O", "1a", 0.8918, 0.6402, 0.802], ["O", "1a", 0.9104, 0.1598, 0.2646]], "relaxed_in": "r²SCAN", "starting_structure": "an ordered model of a disordered alloy, made by putting other elements into a structure from the Materials Project or the Crystallography Open Database and relaxing it with the learned potential PET-OMat"}, "values": {"host_band_gap_eV": 5.91, "stable_charges": null, "transition_levels": [{"charges": "+4/+3", "above_valence_band_eV": 3.91, "below_conduction_band_eV": 1.99}, {"charges": "+3/+2", "above_valence_band_eV": null, "below_conduction_band_eV": null}, {"charges": "+2/+1", "above_valence_band_eV": null, "below_conduction_band_eV": null}, {"charges": "+1/0", "above_valence_band_eV": 4.32, "below_conduction_band_eV": 1.59}], "formation_energy_with_fermi_level_at_valence_band_top_eV": {"+4": -10.04, "+3": -6.13, "+2": null, "+1": 2.4, "0": 6.71}, "formation_energy_with_fermi_level_in_mid_gap_eV": 1.77, "growth_for_these_energies": {"favours_the_defect": "most", "chemical_potentials_from_elements_at_0_K_eV": {"Hf": -0.57}, "in_equilibrium_with": ["the phases into which the crystal would decompose, in its place", "solid HfO₂ from the Materials Project", "solid ZrO (structure by analogy)"]}, "opposite_growth": {"chemical_potentials_from_elements_at_0_K_eV": {"Hf": -9.21}, "in_equilibrium_with": ["the phases into which the crystal would decompose, in its place", "O₂ gas at 1000 K and 1 bar", "solid ZrO₂ from the Materials Project"], "adds_to_formation_energy_eV": 8.63}, "unpaired_electrons": {"+4": 0, "+3": 1, "+2": 0, "+1": 1, "0": 0}, "capture_of_a_carrier": {"charge_before": 3, "captures": "hole", "zero_phonon_line_eV": 3.91, "relaxation_energy_eV": 1.18, "mean_phonon_energy_meV": 62, "huang_rhys_factor": 19.0, "classical_barrier_to_nonradiative_capture_eV": 1.58, "emission_peak_if_radiative_eV": 2.73, "emission_width_at_300_K_eV": 0.7}}, "ground_state": {"method": "r²SCAN", "program": "our DFT code", "energy_above_hull_meV_per_atom": 20, "magnetic_order": "none"}, "notes_on_the_results": {"notes": ["Aligned by the mean electrostatic potential, HSE06's valence-band top lies 0.72 eV below r²SCAN's, and its conduction-band bottom 0.45 eV above r²SCAN's, whose gap is 4.74 eV with the supercell's settings. These values leave out spin–orbit coupling, which narrows the ground state's gap by 0.04 eV. Unless it is said below, a deep level stays put while those edges move, so its depth changes by that edge's shift.", "At a charge of +4, it has 6 O at 1.99 to 2.08 Å, and one Hf atom has moved 0.9 Å away from it. At a charge of +3, with one unpaired electron and 81% of the atoms' spin on two Hf, it has 6 O at 2.00 to 2.08 Å, and one Hf atom has moved 0.8 Å away from it. At a charge of +1, with one unpaired electron and 59% of the atoms' spin on two Hf, it has 7 O at 2.09 to 2.38 Å. At a charge of 0, it has 7 O at 2.13 to 2.36 Å, and one O atom has moved 0.7 Å away from it.", "At a charge of +2 it or the atoms near it can rearrange, but the best such structure that was found misses being stable by 0.19 eV where it comes nearest: it has 6 O at 2.01 to 2.24 Å.", "These energies put the crystal 20 meV per atom above its competing phases of other formulas, which is within the functional's error, so it is taken as level with them, which narrows the chemical potentials' range or fixes them. From its element at 0 K, whatever else that would form, it costs 0.57 eV less.", "At a charge of +3 the defect can capture a hole from the valence-band top, which frees 3.91 eV. The atoms then move, by 3.8 amu^½ Å in mass-weighted distance, and give 1.18 eV to phonons, so the emission peaks at 2.73 eV. Of that relaxation, 0.37 eV is the correction for the cell's size, mostly for the ions' polarisation beyond it. The motion and its forces are only those within the cell. By the forces that set off that motion, the phonons' mean energy is 62 meV, and so the Huang–Rhys factor is 19. That makes the band 0.64 eV wide at half its height in the cold, and 0.70 eV at 300 K. The two states' parabolas cross 1.6 eV up, which is the classical barrier to capture without light. Any error in HSE06's gap passes into these energies. Stiff modes rule the phonons' mean energy, so the Huang–Rhys factor is a lower bound. The hole is taken from its band's edge, though by this method it first traps itself in this crystal, by 0.54 eV, which would lower the zero-phonon line by as much. In our tests in GaN, this method's emission peaks were 0.15 to 0.9 eV too low.", "Where Hf has a partly filled d or f shell, its levels are less sure, since r²SCAN misplaces such a shell. No run was made at a negative charge, since the search stops where PBEsol shows no level of the defect's own for more electrons, so such a state isn't ruled out.", "The closed shell at a charge of +2 came out unstable beside a stable open one, from whose structure it wasn't started. So a lower form or spin of it may have been missed, and its energy and levels aren't settled.", "These numbers aren't settled, and are only for information. The charges that came out stable are +4, +3, +1 and 0. With the Fermi level at the valence-band top, the formation energy came out at −1.68 eV at a charge of +2. Counted from the valence-band top, the runs put the level (+3/+1) at 4.26 eV.", "O₂ is taken as no richer than at 1000 K and 1 bar, and all else is at 0 K. With the Fermi level less than 2.51 eV above the valence-band top its energy is below zero, so it would form until it had pushed the Fermi level back.", "The size correction reaches 1.7 eV, so the energy at a charge of +4 is less sure. Each charge's spin was chosen in PBEsol, at a k-point that splits degenerate levels, so a higher one may be the true one. Only its likeliest places were calculated, so a lower one may have been missed. Only the nearest neighbours are listed, so longer bonds may be left out. HSE06 often makes so wide a gap too narrow, by a few tenths of an eV or, in the widest, by over 2 eV, so levels may lie further from one edge or both than is given, and one just inside the true gap may be missed. The edges' error also passes into the formation energies of charged states, and of those with a shallow or localised carrier."]}, "run_times": {"this_property": ["Our DFT code, r²SCAN single point (24 atoms, 48 k-points): 9 s on 16 vCPUs (AMD EPYC).", "Our DFT code, HSE06 single point with band energies (24 atoms, 3×3×3 k-mesh, bands at 3 k-points): 2.9 min on 16 vCPUs (AMD EPYC).", "Our DFT code, r²SCAN single point with band energies (24 atoms, 4×4×4 k-mesh, bands at 4 k-points): 17 s on 16 vCPUs (AMD EPYC).", "Our DFT code, r²SCAN DFPT Γ-point phonons, permittivity and Born charges with their ground state (24 atoms, 48 k-points, 48-point k-mesh for the density and further k-points of its own for the field's response): 2.4 min on 16 vCPUs (AMD EPYC).", "pydefect, finite-size charge corrections, 15 runs: 2 to 3 s each on 4 vCPUs (Intel Xeon), summing to 31 s.", "Its runs, timed or not, include those on the perfect crystal, and any on an element, but not those behind its hull of competing phases."]}}